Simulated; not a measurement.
{"formula": "YFe2B6", "space_group": "Immm", "property": "plasma frequency and Fermi velocity", "method": {"name": "r²SCAN", "program": "The DFT code and BoltzTraP2 26.3.1", "known_error": "In our tests on 28 metals, its plasma frequencies missed the measured ones by 13% in the median and were mostly too high, most of all in the magnets Fe and FeSn, at 1.7 and 2.6 times the measured."}, "notes": ["BoltzTraP2 interpolated the bands from 7641 irreducible k-points. The sums over the Fermi surface are at 300 K, without spin–orbit coupling, averaged over magnetic domains. The plasma frequency is Drude's, unscreened. All electrons are taken to have one mean free path λ, which isn't calculated. Correlations that make electrons heavier are left out.", "These are the figures of the magnetic order that is given, and can change much with that order.", "The remaining notes are on the crystal's structure and ground state.", "r²SCAN puts the magnetic metals Cr, Fe and Co too low in energy beside many of their compounds, so one that has been made can seem unstable, most of all where that element is among its competing phases.", "r²SCAN can give a metal moments that are too large, or that the real one lacks, and can choose the wrong order."], "caution": "The crystal's structure or ground state is in some doubt; see the notes after the results.", "structure": {"cell": {"a": 3.089, "b": 6.306, "c": 8.222}, "sites": [["Y", "2a", 0, 0, 0], ["Fe", "4j", 0.5, 0, 0.3429], ["B", "4h", 0, 0.1441, 0.5], ["B", "8l", 0, 0.2383, 0.3051]], "relaxed_in": "r²SCAN", "starting_structure": "a calculated one from the Alexandria database"}, "values": {"plasma_frequency_eV": 1.76, "rms_fermi_velocity_1e5_m_per_s": 2.22, "resistivity_times_mean_free_path_1e-16_ohm_m2": 39.2, "lowest_plasma_frequency_eV": 1.66, "highest_plasma_frequency_eV": 1.86, "resistivity_times_mean_free_path_along_best_axis_1e-16_ohm_m2": 37.7, "resistivity_times_mean_free_path_along_worst_axis_1e-16_ohm_m2": 42.0}, "ground_state": {"method": "r²SCAN", "program": "dft", "energy_above_hull_meV_per_atom": 34, "magnetic_order": "antiferromagnetic"}, "notes_on_the_results": {"notes": ["The plasma frequency is 1.86 eV along b, 1.75 along a and 1.66 along c, with a root mean square of 1.76. On their own k-mesh, these sums have 0.21 states per eV and atom at the Fermi level.", "The resistivity times λ is 37.7 × 10⁻¹⁶ Ω m² along b, 38.1 along a and 42.0 along c, with a harmonic mean of 39.2.", "The remaining notes are on the crystal's structure and ground state.", "In its magnetic order, a distortion shifts atoms by up to 0.01 Å, which is averaged out in the structure that is given."]}, "run_times": {"this_property": ["r²SCAN single point with band energies, 22 runs (18 atoms, 576 k-points, spin-polarised): from 30 s (bands at 320 k-points) to 62 s (bands at 764 k-points) on 16 vCPUs (AMD EPYC), summing to 18 min.", "BoltzTraP2, band interpolation and Boltzmann transport, 4 runs (18 atoms): from 3 s (10 bands, 148 irreducible k-points) to 46 s (10 bands, 2,818 irreducible k-points) on 4 vCPUs (AMD EPYC), summing to 59 s.", "BoltzTraP2, band interpolation and Boltzmann transport (18 atoms, 10 bands, 7,641 irreducible k-points): 2.1 min on 32 vCPUs (AMD EPYC).", "Together these used 5.9 vCPU-hours."]}}